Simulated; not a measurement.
{"subject": "a clean grain boundary", "material": "Ru (hcp)", "boundary": "(21-34) twin boundary", "method": "Plane-wave PAW DFT in our DFT code, at 0 K, without vibrations or spin–orbit coupling. The cell is a periodic bicrystal of 72 atoms, with two equivalent boundaries about 13 Å apart. r²SCAN relaxed its atoms (to 0.01 eV/Å, from a shaken start in place of the program's test for saddles) and its third vector, with the other two held at r²SCAN's bulk lattice. The boundary's energy is the bicrystal's excess over the perfect crystal, on the same k-points in the plane. The work of separation is the energy to part one boundary into two faces in the same repeat, so it has no plastic work and no larger reconstruction. The faces are as the cut leaves them, and may keep part of the boundary. r²SCAN relaxed the faces on a coarser mesh, and their energy is on the bicrystal's. The values in PBEsol and RPBE are single points on r²SCAN's structures, scaled evenly to each method's own bulk volume. The bicrystal's mesh has 84 k-points, a Gaussian smearing of 0.15 eV is extrapolated to none, and the smooth cutoff's middle is 450 eV in r²SCAN, 450 eV in PBEsol and 450 eV in RPBE. The search for lower electronic states was on for these energies.", "search": "Potentials only proposed the structures. 680 trials, many with annealing, varied the grains' slide and the boundary's number of atoms, in repeats of up to 2 coincidence cells. Most ran on the learned potential NEP89, and the learned potential PET-MAD ranked the best. The first two searches, which were independent, ended on the same energy. r²SCAN relaxed 4 candidates, and this is the lowest that ended soundly, or the simplest within 0.003 J/m² plus 0.7% of it. The cut is the weakest that the potential found among 63 flat and wavy ones, with the two weakest compared in r²SCAN.", "lab_check": "This sort missed its lab check, of clean boundaries in metals. The median of three of our higher-energy boundaries stood for a polycrystal. The energies were measured hot, and ours are at 0 K. Works of separation are unchecked.", "our_tests": "These are of samples from all our crystals. Of 62 boundaries searched again, about three times as long and from other seeds, 4 fell by 3 to 5% in energy and no other by over 1%. In 30, grains 1.7 times as thick changed the energy by 1.3% on average (at most 6.5%), and the excess volume by 0.03 Å (10% of its mean). Relaxing 13 again, with no symmetry and the program's own tolerances and test for saddles, left 12 within 0.5%, while one grain of the other transformed. On six, VASP's r²SCAN was within 3% of our DFT code's in the work of separation, and in the energy within 4%, or 0.003 J/m² for a twin of 0.02.", "geometry": {"relation": "The upper grain is the lower one turned by 180° about the boundary's normal.", "disorientation_deg": 82, "lower_grain's_directions": {"x": "[01-1-1]"}, "r²SCAN_lattice_constants_A": [2.704, 2.704, 4.262], "in_series": ["twins by 180° about the boundary's normal"]}, "boundary_energy_J_m2": {"r²SCAN": 2.017, "PBEsol": 2.145, "RPBE": 1.833}, "work_of_separation_J_m2": {"r²SCAN": 4.9, "PBEsol": 5.24, "RPBE": 4.08}, "agreement": "The methods agree on the sign of the boundary's energy, and span 15% of r²SCAN's value. The methods agree on the sign of the work of separation, and span 24% of r²SCAN's value.", "r²SCAN_form": {"about": "A bond joins atoms within 3.24 Å. An atom is disturbed if its nearest shells, of twelve or more atoms, lie, as a root mean square, over a tenth of the shortest bond from their places in either grain. A hole's radius is the distance from its middle to the nearest nucleus. Counts are for one boundary.", "excess_volume_A3_per_A2": 0.31, "repeat_in_coincidence_cells": 1, "repeat's_area_A2": 39.6, "the_boundary's_plane_is": "a mirror", "disturbed_atoms_per_nm2": 25.2, "net_bonds_missing_per_nm2": 7.6, "bonds_cut_in_separation_per_nm2": 53.0, "shortest_distances_A": {"bicrystal": {"Ru–Ru": 2.41}, "bulk": {"Ru–Ru": 2.64}}, "roomiest_hole's_radius_A": {"bicrystal": 2.12, "bulk": 1.89}}, "r²SCAN_sites": {"about": "The 11 most disturbed of the boundary's unlike sites, and then the bulk's.", "columns": ["element", "height_over_the_boundary_A", "in_each_repeat", "bonds", "shortest_bond_A", "mean_bond_A", "voronoi_volume_A3", "bader_charge_e"], "rows": [["Ru", 0.0, 1, 10, 2.45, 2.55, 12.5, 0.0], ["Ru", 0.0, 1, 14, 2.67, 2.95, 16.9, 0.04], ["Ru", 0.0, 1, 11, 2.57, 2.66, 14.0, -0.03], ["Ru", 0.0, 1, 13, 2.59, 2.86, 16.2, -0.01], ["Ru", 1.32, 2, 11, 2.52, 2.67, 14.2, -0.01], ["Ru", 1.2, 2, 11, 2.41, 2.65, 13.6, -0.02], ["Ru", 1.72, 2, 11, 2.5, 2.69, 14.5, 0.0], ["Ru", 2.01, 2, 12, 2.45, 2.71, 13.9, 0.0], ["Ru", 2.61, 2, 12, 2.56, 2.73, 14.1, -0.01], ["Ru", 3.07, 2, 12, 2.55, 2.71, 13.9, 0.01], ["Ru", 2.43, 2, 12, 2.57, 2.7, 13.7, -0.01], ["Ru", "bulk", null, 12, 2.64, 2.67, 13.5, 0.0]]}, "r²SCAN_other_forms": [{"repeat_in_coincidence_cells": 1, "boundary_energy_J_m2": 2.086, "excess_volume_A3_per_A2": 0.3}, {"repeat_in_coincidence_cells": 2, "boundary_energy_J_m2": 2.13, "excess_volume_A3_per_A2": 0.28}], "r²SCAN_structure": {"about": "The relaxed bicrystal, in Cartesian Å. One boundary lies at z = 12.56, and the other at about 0.", "cell": [[6.333, 0.0, 0.0], [-2.869, 6.26, 0.0], [0.0, 0.0, 25.124]], "atoms": ["Ru -0.21 2.43 0.00", "Ru 4.15 4.11 0.00", "Ru 1.50 4.38 0.00", "Ru -0.42 6.22 0.00", "Ru 6.20 0.04 1.20", "Ru 4.09 1.71 1.32", "Ru 1.56 2.04 1.72", "Ru -0.40 3.82 2.01", "Ru 3.32 3.96 2.43", "Ru 1.28 5.68 2.61", "Ru -1.30 6.02 3.07", "Ru -0.45 1.46 3.34", "Ru 3.31 1.63 3.81", "Ru 1.29 3.36 4.03", "Ru -1.31 3.66 4.47", "Ru 3.02 5.35 4.66", "Ru 0.44 5.59 5.15", "Ru 1.29 1.03 5.39", "Ru 5.03 1.31 5.82", "Ru 3.02 3.01 6.04", "Ru 0.45 3.25 6.52", "Ru -1.57 4.95 6.74", "Ru 2.17 5.23 7.18", "Ru 3.02 0.67 7.41", "Ru 0.44 0.91 7.90", "Ru 4.77 2.60 8.10", "Ru 2.17 2.90 8.53", "Ru 0.15 4.62 8.75", "Ru 3.91 4.80 9.22", "Ru 4.76 0.24 9.49", "Ru 2.18 0.58 9.95", "Ru 0.15 2.30 10.13", "Ru 3.87 2.44 10.56", "Ru 1.91 4.22 10.84", "Ru -0.62 4.55 11.24", "Ru -2.73 6.22 11.36", "Ru 3.89 0.04 12.56", "Ru 3.68 3.83 12.56", "Ru -0.68 2.15 12.56", "Ru 1.96 1.88 12.56", "Ru -2.73 6.22 13.77", "Ru -0.62 4.55 13.88", "Ru 1.91 4.22 14.28", "Ru 3.87 2.44 14.57", "Ru 0.15 2.30 14.99", "Ru 2.18 0.58 15.18", "Ru 4.76 0.24 15.64", "Ru 3.91 4.80 15.90", "Ru 0.15 4.62 16.38", "Ru 2.17 2.90 16.60", "Ru 4.77 2.60 17.03", "Ru 0.44 0.91 17.22", "Ru 3.02 0.67 17.71", "Ru 2.17 5.23 17.95", "Ru -1.57 4.95 18.39", "Ru 0.45 3.25 18.61", "Ru 3.02 3.01 19.08", "Ru 5.03 1.31 19.30", "Ru 1.29 1.03 19.74", "Ru 0.44 5.59 19.97", "Ru 3.02 5.35 20.47", "Ru -1.31 3.66 20.66", "Ru 1.29 3.36 21.09", "Ru 3.31 1.63 21.31", "Ru -0.45 1.46 21.79", "Ru -1.30 6.02 22.05", "Ru 1.28 5.68 22.51", "Ru 3.32 3.96 22.69", "Ru -0.40 3.82 23.12", "Ru 1.56 2.04 23.41", "Ru 4.09 1.71 23.81", "Ru 6.20 0.04 23.92"]}, "notes_on_the_results": {"doubts": ["In r²SCAN the cleaved cell is spin-polarised."]}, "run_times": ["search for the boundary's low forms, on the learned potential NEP89 (in LAMMPS) and the learned potential PET-MAD, 2 runs: 271 to 323 s each on 16 vCPUs (AMD EPYC).", "r²SCAN relaxation of the bulk, in our DFT code (2 atoms): 21 s on 16 vCPUs (AMD EPYC).", "r²SCAN relaxation of one form of the boundary, with single points of it and of the perfect crystal, in our DFT code, 3 runs (72 to 74 atoms): 287 to 349 s each on 16 vCPUs (AMD EPYC).", "r²SCAN relaxation of one form of the boundary, with single points of it and of the perfect crystal, in our DFT code (146 atoms): 308 s on 32 vCPUs (AMD EPYC).", "r²SCAN single points of the bicrystal and the perfect crystal, in our DFT code, 2 runs (72 atoms): 729 to 939 s each on 16 vCPUs (AMD EPYC).", "search for the weakest cut, on the learned potential PET-MAD (72 atoms): 93 s on 16 vCPUs (AMD EPYC).", "r²SCAN relaxation and single point of the cleaved cell, in our DFT code, 2 runs (72 atoms): 2,708 to 4,918 s each on 16 vCPUs (AMD EPYC).", "PBEsol relaxation of the bulk, in our DFT code (2 atoms): 17 s on 16 vCPUs (AMD EPYC).", "PBEsol single points of the bicrystal and the perfect crystal, in our DFT code (72 atoms): 453 s on 16 vCPUs (AMD EPYC).", "PBEsol single point of the cleaved cell, in our DFT code (72 atoms): 586 s on 16 vCPUs (AMD EPYC).", "RPBE relaxation of the bulk, in our DFT code (2 atoms): 17 s on 16 vCPUs (AMD EPYC).", "RPBE single points of the bicrystal and the perfect crystal, in our DFT code (72 atoms): 457 s on 16 vCPUs (AMD EPYC).", "RPBE single point of the cleaved cell, in our DFT code (72 atoms): 421 s on 16 vCPUs (AMD EPYC).", "r²SCAN single points of the bicrystal and the perfect crystal, in our DFT code (146 atoms): 893 s on 32 vCPUs (AMD EPYC)."]}